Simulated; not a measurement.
{"formula": "BiFeO3", "space_group": "R3c", "property": "relaxed structure and ground state", "method": {"name": "r²SCAN0", "program": "dft", "in_general": "The crystal is relaxed with density functional theory in a plane-wave PAW code, using r²SCAN0, a hybrid of r²SCAN with a quarter of exact exchange, with spin. DFT starts from a learned potential's guess (PET-MAD or PET-OMat) where that lies near the starting structure, and from the starting structure too where the guess goes far. A few collinear magnetic orders are tried wherever a moment survives, and the relaxation keeps the starting symmetry unless such an order lowers it. All this is at 0 K, for perfectly ordered crystals, without zero-point energy, spin–orbit coupling, a Hubbard U or long-range dispersion forces. Here r²SCAN relaxes each crystal first and searches its magnetic orders. r²SCAN0 then relaxes it again on a coarser k-mesh, and its energy is corrected to the usual mesh by the change that r²SCAN shows between the two. In HSE06, where we tested it, that leaves an error of about 2 meV per atom in an insulator, and up to 20 in a metal. Where both functionals give a crystal no moments and a gap of over 0.15 eV, and r²SCAN shows that the coarser mesh displaces its structure, that is corrected in the same way.", "caveats": ["Spin–orbit coupling, which is left out, may narrow this gap. In our tests on 266 insulators with bismuth, pooled over methods from PBE and r²SCAN to hybrids and G₀W₀, it took 0.45 eV off the gap in the median, and up to 1.7."]}, "values": {"volume_Å3_per_atom": 12.39, "density_g_per_cm3": 8.39, "formation_energy_eV_per_atom": -1.608, "band_gap_eV": 4.88, "least_direct_gap_eV": 4.9, "magnetic_order": "antiferromagnetic", "net_spin_moment_μB_per_formula_unit": 0.0, "largest_atomic_spin_moment_μB": 4.01}, "structure": {"cell": {"a": 5.56, "c": 13.881}, "sites": [["Bi", "6a", 0, 0, 0], ["Fe", "6a", 0, 0, 0.2176], ["O", "18b", 0.1199, 0.3527, 0.2809]], "relaxed_in": "r²SCAN0", "starting_structure": "a measured one from the Crystallography Open Database", "before_relaxation": {"space_group": "R3c", "cell": {"a": 5.579, "c": 13.869}, "sites": [["Bi", "6a", 0, 0, 0], ["Fe", "6a", 0, 0, 0.2202], ["O", "18b", 0.1136, 0.3514, 0.2852]]}}, "measured": ["Measured at 298 K: a = 5.579 Å and c = 13.869 Å (Palewicz et al., Acta Crystallographica B, 2007; COD 2102909). The relaxed volume is 0.6% smaller. In the measured cell, the relaxed fractional coordinates put every atom within 0.05 Å of its measured place."], "notes_on_the_results": {"notes": ["Relaxed BiFeO₃: space group R3c, 10 atoms in the primitive cell, 12.39 Å³ per atom, 8.39 g/cm³", "Neighbours: Bi has 6 O (3 at 2.21 and 3 at 2.57 Å). Fe has 6 O (3 at 1.94 and 3 at 2.11 Å) [FeO₆ octahedron, angles 79 to 101°]. O has 2 Fe at 1.94 and 2.11 Å and 2 Bi at 2.21 and 2.57 Å. The shortest Bi–Fe distance is 3.02 Å, Bi–Bi 3.96 Å and Fe–Fe 3.96 Å.", "Formation energy: −1.608 eV per atom, from rhombohedral Bi (space group R-3m), ferromagnetic bcc Fe (space group Im-3m) and O₂ molecules.", "Magnetism: antiferromagnetic, with no net moment. Spins are opposed in all of the Fe–Fe pairs at 3.96 Å and in none at 5.56 Å. The spins form alternating (001) layers, 2.3 Å apart. The pairs that O bridges at over 140° are Fe–O–Fe at 3.96 Å (156°), all opposed. The moments within atomic spheres, whose radii are about 0.4 of each atom's shortest bond and so grow with it, are Fe ±4.01, O ±0.06 μB. r²SCAN searched the magnetic orders from seven collinear starts, and its best with opposed spins was then relaxed in r²SCAN0, as were parallel spins. In r²SCAN0 it lies 165 meV per Fe below them. In r²SCAN itself, the best order with opposed spins lies 280 meV per Fe below parallel spins.", "r²SCAN had relaxed the crystal to 12.45 Å³ per atom.", "Band gap (r²SCAN0): 4.88 eV, indirect, from a point near k = (0.25, 0, 1) to the zone-boundary point k = (0, 0, 1.5). The least direct gap is 4.90 eV, at the zone-boundary point k = (0, 0, 1.5). Spin–orbit coupling, which is left out, may narrow this gap. In our tests on 266 insulators with bismuth, pooled over methods from PBE and r²SCAN to hybrids and G₀W₀, it took 0.45 eV off the gap in the median, and up to 1.7. On this structure r²SCAN's gap is 1.88 eV, and direct. Here k is in the reciprocal axes of the conventional cell."]}, "run_times": {"this_calculation": ["r²SCAN single point, 11 runs: from 5 s (10 atoms, 98 k-points, light settings) to 28 s (10 atoms, 7×7×7 k-mesh, spin-polarised) on 4 vCPUs (Intel Xeon), summing to 2.7 min.", "r²SCAN single point, 5 runs (spin-polarised): from 6 s to 32 s (both of those: 20 atoms, 64 k-points, light settings) on 16 vCPUs, summing to 87 s.", "r²SCAN relaxation (10 atoms, 196 k-points, spin-polarised, 8 steps): 12 s on 16 vCPUs (Intel Xeon).", "r²SCAN relaxation (10 atoms, 4×4×4 k-mesh, spin-polarised, 7 steps): 19 s on 4 vCPUs (Intel Xeon).", "r²SCAN0 single point, 2 runs (10 atoms, 50 k-points, spin-polarised): 18 to 22 s each on 16 vCPUs.", "PBEsol+U single point, 2 runs (10 atoms, spin-polarised): 4 s (3×3×3 k-mesh) and 4 s (25 k-points) on 4 vCPUs (Intel Xeon).", "r²SCAN0 single point, 2 runs (10 atoms, 50 k-points, spin-polarised): 49 to 58 s each on 16 vCPUs (Intel Xeon).", "r²SCAN0 relaxation, 2 runs (10 atoms, 50 k-points, spin-polarised, 7 steps): 60 to 63 s each on 16 vCPUs (AMD EPYC).", "r²SCAN single point with band energies, 4 runs (10 atoms, 7×7×7 k-mesh, spin-polarised): from 10 s (bands at 19 k-points) to 44 s (bands at 89 k-points) on 16 vCPUs, summing to 86 s.", "r²SCAN0 single point with band energies, 2 runs (10 atoms, 4×4×4 k-mesh, spin-polarised): 25 s (bands at 1 k-point) and 29 s (bands at 2 k-points) on 16 vCPUs (AMD EPYC).", "Together these used 2.5 vCPU-hours."]}}